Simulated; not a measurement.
{"formula": "LiBiSnCl6", "space_group": "P-31c", "property": "refractive index and optical absorption", "method": {"name": "r²SCAN+rVV10 by independent particles, moved to HSE06's gap, without excitons, local fields, phonons or spin–orbit coupling", "program": "dft", "known_error": "In our tests on 54 crystals with direct gaps over 1.2 eV, it missed the refractive index measured below the gap by 3% on average, while Abbe numbers were about a quarter too high, and absorption near the edge was often only half the measured."}, "notes": ["The onsets share the error of HSE06's gap. In our tests on 56 compounds of Tl, Pb or Bi, HSE06 without spin–orbit coupling missed the measured gap by 0.5 eV on average, and was usually too wide.", "The remaining notes are on the crystal's structure and ground state.", "Without spin–orbit coupling, the gap in r²SCAN+rVV10 of a compound of Pb, Bi or Po can be far wider than the real one, as it is in PbTe and Bi₂Te₃.", "With spin–orbit coupling a gap in r²SCAN+rVV10 is usually too narrow, so it needn't be nearer the real one than the gap without."], "caution": "Some of these results are doubtful; see the notes after them.", "structure": {"cell": {"a": 6.694, "c": 12.317}, "sites": [["Li", "2c", "1/3", "2/3", 0.25], ["Bi", "2d", "2/3", "1/3", 0.25], ["Sn", "2b", 0, 0, 0], ["Cl", "12i", 0.0176, 0.3603, 0.1284]], "relaxed_in": "r²SCAN+rVV10", "starting_structure": "a calculated one from the Alexandria database"}, "values": {"refractive_index_at_long_wavelengths": 2.11, "electronic_permittivity": 4.45, "refractive_index_at_589_nm": 2.22, "refractive_index_at_589_nm_by_polarisation": {"across c": 2.22, "along c": 2.21}, "birefringence_at_long_wavelengths": 0.014, "birefringence_at_589_nm": 0.008, "abbe_number": 13, "onset_of_direct_absorption_at_1_per_μm_eV": 3.37, "onset_above_band_gap_eV": 0.02, "onset_of_direct_absorption_at_10_per_μm_eV": 3.74, "direct_absorption_at_589_nm_per_μm": 0, "efficiency_of_an_ideal_solar_cell_0.5_μm_thick_by_direct_absorption_percent": 1.8}, "ground_state": {"method": "r²SCAN+rVV10", "program": "dft", "energy_above_hull_meV_per_atom": 27, "magnetic_order": "none"}, "notes_on_the_results": {"notes": ["Every transition is moved up by 0.46 eV, which makes the least direct gap 3.34 eV, as in HSE06. That is also its band gap.", "The transition across r²SCAN+rVV10's least direct gap, at Γ, is allowed: its Kane energy 2|p|²/m is 2.87 eV, as a mean over polarisations (2.1 across c and 4.5 along c). That is summed over the 3 transitions within about 0.03 eV of the lowest.", "The polarisations' onsets lie close together: their spread, from where one reaches 1 per μm to where all do, is 0.02 eV.", "Up to 10 eV, the mean ε₂, smoothed by 0.1 eV, has peaks of 4.2 at 4.0 eV and 8.0 at 6.1 eV.", "Spin–orbit coupling, which is left out, narrows the least direct gap by 1.06 eV, and may move the onsets by as much. The Abbe number would be lower, with the edge so near to blue light. A solar cell's efficiency could be far from this one."]}, "run_times": {"this_property": ["HSE06 single point with band energies (18 atoms, 32 k-points, bands at 3 k-points): 55 s on 16 vCPUs (Intel Xeon).", "r²SCAN+rVV10 single point with independent-particle optics (18 atoms, 48 k-points, 160 bands, k·p interpolation between the k-points): 2.5 min on 4 vCPUs (Intel Xeon).", "r²SCAN+rVV10 single point with independent-particle optics (18 atoms, 48 k-points, 1 k-point for the optics, 38 empty bands): 80 s on 4 vCPUs (Intel Xeon).", "Together these used 30 vCPU-minutes."]}}